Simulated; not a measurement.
{"formula": "Ga7AlAs8", "space_group": "F-43m", "property": "Seebeck coefficient against doping and temperature", "of": {"carriers": "holes"}, "method": {"name": "Boltzmann equation at a constant relaxation time, on r²SCAN's bands with spin–orbit coupling", "program": "The DFT code and BoltzTraP2 26.3.1", "known_error": "In our tests on 18 doped crystals with gaps under 1 eV in r²SCAN, it missed 76 measured coefficients by 24 μV/K in the median, and nine in ten by under 100."}, "notes": ["BoltzTraP2 interpolated the bands from 59 k-points that symmetry leaves distinct, and misses further points near the edges by about 1 meV.", "Each mass is that of one parabolic band with as many holes and the same conductivity or Seebeck coefficient.", "While one sign of carrier conducts, the coefficient depends on how the relaxation time changes with energy, and not on its length. The second set of values has scattering in proportion to the density of states, which in doped crystals missed measurements by more, nearly always falling short, and sometimes had the wrong sign.", "Doping only moves the Fermi level in the static crystal's bands, which is crude at 10²¹ per cm³. Phonon drag and polarons are left out, and whether the crystal can be so doped or so heated isn't calculated."], "caution": "Some of these results are doubtful; see the notes after them.", "values": {"net_doping_per_cm3": [1e+18, 1e+19, 1e+20, 1e+21], "seebeck_coefficient_microvolt_per_K": {"300 K": [443, 252, 104, 42], "600 K": [558, 362, 187, 79], "900 K": [624, 435, 249, 106]}, "seebeck_coefficient_with_scattering_by_density_of_states_microvolt_per_K": {"300 K": [377, 189, 54, 21], "600 K": [478, 283, 115, 42], "900 K": [342, 345, 167, 60]}, "conductivity_over_relaxation_time_1e18_per_ohm_m_s": {"300 K": [0.066, 0.65, 6.0, 54], "600 K": [0.061, 0.6, 5.8, 55], "900 K": [0.058, 0.58, 5.7, 54]}, "undoped_seebeck_coefficient_microvolt_per_K": {"600 K": -571, "900 K": -360}, "undoped_seebeck_coefficient_with_scattering_by_density_of_states_microvolt_per_K": {"600 K": -798, "900 K": -524}, "undoped_conductivity_over_relaxation_time_1e18_per_ohm_m_s": {"600 K": 0.00025, "900 K": 0.011}, "undoped_carriers_of_each_sign_per_cm3": {"600 K": 610000000000000.0, "900 K": 3.5e+16}, "fermi_level_below_the_valence_band_top_eV": {"300 K": [-0.07, 0.0, 0.1, 0.36], "600 K": [-0.2, -0.07, 0.07, 0.35], "900 K": [-0.35, -0.17, 0.03, 0.34]}, "conductivity_mass_in_electron_masses": {"300 K": [0.43, 0.43, 0.47, 0.52], "600 K": [0.46, 0.47, 0.49, 0.52], "900 K": [0.49, 0.49, 0.5, 0.52]}, "seebeck_mass_in_electron_masses": {"300 K": [0.68, 0.69, 0.81, 1.4], "600 K": [0.83, 0.84, 0.93, 1.4], "900 K": [0.98, 0.98, 1.0, 1.3]}, "highest_power_factor_over_relaxation_time_1e10_W_per_m_K2_s": {"300 K": 9.5, "600 K": 34, "900 K": 61}, "doping_at_that_power_factor_per_cm3": {"300 K": 1e+21, "600 K": 1e+21, "900 K": 9e+20}, "seebeck_coefficient_at_that_power_factor_microvolt_per_K": {"300 K": 42, "600 K": 79, "900 K": 110}, "with_a_coefficient_of_at_least_100_microvolt_per_K": {"highest_power_factor_over_relaxation_time_1e10_W_per_m_K2_s": {"300 K": 6.5, "600 K": 30}, "doping_at_that_power_factor_per_cm3": {"300 K": 1e+20, "600 K": 5e+20}, "seebeck_coefficient_at_that_power_factor_microvolt_per_K": {"300 K": 100, "600 K": 101}}, "gap_of_these_bands_eV": 0.98}, "structure": {"cell": {"a": 11.337}, "sites": [["Ga", "4a", 0, 0, 0], ["Ga", "24g", 0.0002, 0.25, 0.25], ["Al", "4b", 0.5, 0.5, 0.5], ["As", "16e", 0.3751, 0.3751, 0.3751], ["As", "16e", 0.875, 0.875, 0.875]], "relaxed_in": "r²SCAN", "starting_structure": "an ordered model of a disordered alloy, made by putting other elements into a structure from the Materials Project or the Crystallography Open Database and relaxing it with the learned potential PET-OMat"}, "ground_state": {"method": "r²SCAN", "program": "dft", "energy_above_hull_meV_per_atom": 1, "magnetic_order": "none"}, "notes_on_the_results": {"notes": ["The bands have a gap of 0.98 eV, against a gap of 1.08 eV without spin–orbit coupling.", "Within 0.3 eV of their top, the valence bands have maxima at Γ (one valley, shared by 2 bands).", "The undoped values hang on the gap, and the coefficient above all on the assumption that electrons and holes have the same relaxation time. At 600 and 900 K they hold only for a perfect crystal, since a real one's defects can outnumber so few carriers. At 600 K the coefficient can be tens of μV/K off, since the sums count no state over 18 kT from the Fermi level. At 300 K the gap is too wide for the sums to give them.", "The highest power factor is sought among the dopings of 10¹⁷ to 10²¹ per cm³ that give the coefficient the carriers' own sign, and leave the Fermi level within 0.5 eV of the gap. At 300 and 600 K it is still rising at one of those limits. At 300 and 600 K its coefficient is under 100 μV/K in size, so the carriers' own conduction of heat would leave a poor thermoelectric.", "The remaining notes are on the crystal's structure and ground state.", "At its size, the gap in r²SCAN is typically 20 to 40% too narrow, by our tests, and can be under half the real one."]}, "run_times": {"this_property": ["r²SCAN+SOC single point with band energies, 4 runs (16 atoms, 3×3×3 k-mesh): from 13 s (bands at 7 k-points) to 44 s (bands at 40 k-points) on 16 vCPUs (AMD EPYC), summing to 1.8 min.", "BoltzTraP2, band interpolation and Boltzmann transport (16 atoms, 34 bands, 59 irreducible k-points): 8 s on 4 vCPUs (AMD EPYC).", "BoltzTraP2, band interpolation and search for valleys (16 atoms, 34 bands, 59 irreducible k-points): 8 s on 4 vCPUs (AMD EPYC).", "Together these used 29 vCPU-minutes."]}}